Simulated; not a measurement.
{"formula": "Sr2NiCu3Sb4", "space_group": "P-4m2", "property": "Mössbauer parameters", "of": {"nucleus": "121Sb"}, "method": {"name": "r²SCAN", "program": "dft", "known_error": "In our tests its isomer shifts missed 16 measured ones by 0.5 mm/s on average, and its quadrupole couplings missed 83 measured ones of various elements, three of them Sb's, by 10% in the median."}, "notes": ["The parameters are for atoms at rest. Velocities are for the γ ray of 37.13 keV. The coupling is eQVzz, for the ground level's tabulated quadrupole moment Q of −543 mb (Stone, IAEA, INDC(NDS)-0833, 2021). A site's number counts its element's sites in the structure's order.", "The isomer shift is against InSb, from the density at the nucleus by a straight line that is fitted to the measured shifts of 16 sites. In our tests that line put InSb itself at +0.47 mm/s, and not at zero. How well it ranks similar crystals hasn't been tested.", "Spin–orbit coupling is left out, which can move the gradients at and beside Sb. In our tests it moved some heavy elements' by next to nothing, and Bi's in Bi₂Se₃ by over half."], "caution": "Some of these results are doubtful; see the notes after them.", "structure": {"cell": {"a": 4.562, "c": 10.576}, "sites": [["Sr", "2g", 0, 0.5, 0.2361], ["Ni", "1a", 0, 0, 0], ["Cu", "1b", 0.5, 0.5, 0], ["Cu", "2g", 0, 0.5, 0.6337], ["Sb", "1c", 0.5, 0.5, 0.5], ["Sb", "1d", 0, 0, 0.5], ["Sb", "2g", 0, 0.5, 0.8777]], "relaxed_in": "r²SCAN", "starting_structure": "a calculated one from the Alexandria database"}, "values": {"sites": {"Sb1": {"isomer_shift_mm_per_s": -1.27, "quadrupole_coupling_mm_per_s": 11.44, "Vzz_1e21_V_per_m2": -26.1, "asymmetry": 0, "Vzz_axis": "along c"}, "Sb2": {"isomer_shift_mm_per_s": -1.28, "quadrupole_coupling_mm_per_s": 11.1, "Vzz_1e21_V_per_m2": -25.3, "asymmetry": 0, "Vzz_axis": "along c"}, "Sb3": {"isomer_shift_mm_per_s": 1.86, "quadrupole_coupling_mm_per_s": 0.84, "Vzz_1e21_V_per_m2": -1.93, "asymmetry": 0.11, "Vzz_axis": "at right angles to c"}}, "mean_isomer_shift_mm_per_s": 0.29}, "ground_state": {"method": "r²SCAN", "program": "dft", "energy_above_hull_meV_per_atom": 67, "magnetic_order": "none"}, "notes_on_the_results": {"notes": ["At Sb3, a coarser mesh of k-points changes the quadrupole coupling by 0.08 mm/s.", "By Löwdin's projections, Sb1's valence shell holds 1.69 s and 3.61 p electrons, of which the p orbital along the axis of Vzz holds 1.41 electrons, and the two across it 1.10 each on average; Sb2's valence shell holds 1.69 s and 3.60 p electrons, of which the p orbital along the axis of Vzz holds 1.40 electrons, and the two across it 1.10 each on average; Sb3's valence shell holds 1.53 s and 3.94 p electrons, of which the p orbital along the axis of Vzz holds 1.30 electrons, and the two across it 1.32 each on average. These counts move charge from anions to cations, so they compare only between sites with like neighbours, and to about 0.03 electron. In our tests such counts followed large changes of a gradient, but not always those of about 10%. In a few test crystals an s electron was worth about −19 mm/s of shift, and a p electron +1."]}, "run_times": {"this_property": ["r²SCAN single point with electric field gradients (10 atoms, 1,800 k-points): 41 s on 16 vCPUs (AMD EPYC).", "r²SCAN single point with electric field gradients (10 atoms, 800 k-points): 75 s on 4 vCPUs (AMD EPYC).", "r²SCAN single point (10 atoms, 384 k-points): 70 s on 4 vCPUs (AMD EPYC).", "Together these used 21 vCPU-minutes."]}}